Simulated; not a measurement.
{"formula": "La2GaAlO6", "space_group": "C2/m", "property": "dielectric response", "method": {"name": "r²SCAN perturbation theory, at 0 K", "program": "dft", "known_error": "In our tests against measurements, in r²SCAN, electronic permittivities of main-group and closed-shell compounds were typically 4% too high (65 crystals), and static ones from 20 to 40 were 16% off (20, mostly measured at room temperature)."}, "notes": ["The indices and the reflectance, at normal incidence, hold well below the gap and above the vibrations, and the polarisability is by Clausius and Mossotti's relation. A single permittivity is a mean over directions, and the single index and the reflectance follow from the mean electronic permittivity. The principal indices are listed lowest first, and the birefringence is their spread.", "Tensors have x along a and y in the plane of a and b, and a Born tensor is that of the atom at its site's listed position, with a row for each direction of the field. An element's sites are numbered in the structure's order.", "The listed frequencies are harmonic, at Γ and transverse, with each degenerate set given once. Stability away from Γ wasn't calculated.", "The remaining notes are on the crystal's structure and ground state.", "The gap in r²SCAN is typically 20 to 30% too narrow, by our tests."], "structure": {"cell": {"a": 9.402, "b": 5.424, "c": 5.46, "beta": 125.44}, "sites": [["La", "4i", 0.2499, 0, 0.747], ["Ga", "2a", 0, 0, 0], ["Al", "2d", 0, 0.5, 0.5], ["O", "4i", 0.2546, 0, 0.1967], ["O", "8j", 0.0304, 0.2542, 0.2853]], "relaxed_in": "r²SCAN", "starting_structure": "a calculated one from the Alexandria database"}, "values": {"static_permittivity": 26.9, "electronic_permittivity": 4.48, "ionic_permittivity": 22.4, "refractive_index": 2.12, "principal_refractive_indices": [2.102, 2.112, 2.139], "birefringence": 0.037, "reflectance_below_the_gap": 0.129, "electronic_polarisability_Å3_per_formula_unit": 14.6, "static_permittivity_tensor": [[25.2, 0, 0.5], [0, 30.7, 0], [0.5, 0, 24.7]], "electronic_permittivity_tensor": [[4.47, 0, -0.07], [0, 4.46, 0], [-0.07, 0, 4.53]], "born_charges_e": [{"site": "La", "mean": 4.35, "tensor": [[4.3, 0, -0.22], [0, 4.31, 0], [-0.16, 0, 4.44]]}, {"site": "Ga", "mean": 3.16, "tensor": [[3.16, 0, 0.22], [0, 3.1, 0], [-0.21, 0, 3.22]]}, {"site": "Al", "mean": 3.11, "tensor": [[3.15, 0, -0.14], [0, 3.07, 0], [0.11, 0, 3.11]]}, {"site": "O1", "mean": -2.49, "tensor": [[-2.57, 0, 0], [0, -2.31, 0], [0.01, 0, -2.59]]}, {"site": "O2", "mean": -2.5, "tensor": [[-2.44, 0.03, 0.09], [0.02, -2.54, -0.03], [0.1, -0.04, -2.51]]}], "infrared_active_frequencies_cm-1": [151, 165, 179, 269, 290, 291, 298, 303, 367, 443, 448, 449, 607, 613, 634], "permittivity_that_each_adds": [6.21, 4.32, 3.59, 0.1, 1.77, 2.15, 2.28, 0.14, 0.12, 0.48, 0.38, 0.52, 0.14, 0.12, 0.09], "other_optical_frequencies_cm-1": [39, 75, 140, 141, 151, 230, 432, 437, 440, 449, 465, 745], "highest_polar_longitudinal_frequency_cm-1": 705}, "ground_state": {"method": "r²SCAN", "program": "dft", "energy_above_hull_meV_per_atom": 4, "magnetic_order": "none"}, "notes_on_the_results": {"notes": ["Of the 22.4 that the ions add to the mean permittivity, 6.21 comes from the vibration at 151 cm⁻¹ (kinetic energy 41% O, 40% La and 15% Ga), 4.32 from that at 165 cm⁻¹ (40% La, 35% O and 20% Ga) and 3.59 from that at 179 cm⁻¹ (40% La, 31% O and 23% Ga). The polar vibrations' mean frequency, weighted by what each adds and taken over inverse squares, is 189 cm⁻¹.", "The lowest optical vibration's kinetic energy is 100% O, and the highest one's 100% O.", "The structure's symmetry forbids piezoelectricity.", "The remaining notes are on the crystal's structure and ground state.", "The crystal's relaxation began in space group P2_1/c with 20 atoms in the primitive cell, and ended within 0.03 Å of the higher symmetry of space group C2/m."]}, "run_times": {"this_property": ["r²SCAN DFPT Γ-point phonons, permittivity and Born charges with their ground state (10 atoms, 72 k-points, further k-points of its own for the field's response): 16 s on 16 vCPUs (AMD EPYC)."]}}